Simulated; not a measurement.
{"formula": "Dy(SeO3)Cl", "space_group": "Pnma", "property": "elastic stiffness", "method": {"name": "r²SCAN, from the stresses under strains of about 1% with the atoms relaxed, at 0 K", "program": "our DFT code", "known_error": "In our tests of r²SCAN on semiconductors and insulators without moments, the bulk modulus was typically 6% from the measured one (167 crystals), and the shear modulus 4%, mostly too high (57)."}, "notes": ["The constants are the independent ones, in Voigt's notation, with x along a and y in the plane of a and b.", "The first three moduli are a polycrystal's, as Hill's means of Reuss's and Voigt's bounds, and they give the sound speeds and the Debye temperature. The hydrostatic bulk modulus is a single crystal's, in the limit of zero pressure. The minimum conductivity is Cahill's estimate of what vibrations alone would carry in the same solid fully disordered, at high temperature, and isn't the crystal's.", "An elastically stable crystal can still have unstable vibrations.", "With 4f held in the core, any softening from those electrons' order or their response to a strain is left out. In our tests on 19 such crystals of trivalent lanthanides, eight of them elements, the bulk modulus was typically 4% from the measured one.", "The remaining notes are on the crystal's structure and ground state.", "Dy is calculated as trivalent, with its 4f electrons held in the core, so their moment and levels are left out. Its PAW file is pslibrary's, regenerated with an added f projector that was set by agreement with VASP.", "The gap in r²SCAN is usually too narrow, but the 4f levels that are left out, above all Pr's and Tb's, can really lie inside a wide gap, and make the real one narrower still."], "caution": "Some of these results are doubtful; see the notes after them.", "structure": {"cell": {"a": 7.286, "b": 6.938, "c": 8.79}, "sites": [["Dy", "4c", 0.1035, 0.25, 0.0385], ["Se", "4c", 0.2113, 0.25, 0.6323], ["Cl", "4c", 0.436, 0.25, 0.1846], ["O", "4c", 0.2504, 0.25, 0.8198], ["O", "8d", 0.1407, 0.573, 0.0691]], "relaxed_in": "r²SCAN", "starting_structure": "a calculated one from the Materials Project"}, "values": {"bulk_modulus_GPa": 44.1, "shear_modulus_GPa": 22.3, "young_modulus_GPa": 57.3, "poisson_ratio": 0.28, "elastically_stable": true, "elastic_constants_GPa": {"C11": 37.8, "C12": 12.3, "C13": 39.2, "C22": 173, "C23": 27.3, "C33": 118, "C44": 20.3, "C55": 39.5, "C66": 6.1}, "density_g_per_cm3": 4.86, "hydrostatic_bulk_modulus_GPa": 34.2, "bulk_modulus_bounds_GPa": [34.2, 54.1], "shear_modulus_bounds_GPa": [14.7, 29.9], "universal_anisotropy_index": 5.7, "bulk_over_shear_modulus": 1.98, "young_moduli_along_x_y_z_GPa": [24.7, 166, 76.3], "linear_compressibilities_along_x_y_z_per_TPa": [26.4, 4.1, -1.25], "longitudinal_sound_speed_km_per_s": 3.9, "transverse_sound_speed_km_per_s": 2.14, "mean_sound_speed_km_per_s": 2.39, "debye_temperature_K": 269, "minimum_lattice_thermal_conductivity_W_per_m_K": 0.65}, "ground_state": {"method": "r²SCAN", "program": "our DFT code", "energy_above_hull_meV_per_atom": 0, "magnetic_order_without_4f_moments": "none"}, "notes_on_the_results": {"notes": ["The crystal is so anisotropic that its polycrystal's moduli are only a rough guide."]}, "run_times": {"this_property": ["Our DFT code, r²SCAN relaxation in a fixed cell for the elastic constants, 7 runs (24 atoms, 48 k-points): from 18 s (2 steps) to 59 s (6 steps) on 16 vCPUs (AMD EPYC), summing to 3.8 min."]}}